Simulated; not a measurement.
{"formula": "TiCo2Zn", "space_group": "Fm-3m", "property": "altermagnetism and spin splitting", "method": {"name": "r²SCAN", "program": "dft", "known_error": "Its classing of a given order agreed with a second analysis for all 137 antiferromagnets in our tests, so it is as sure as the calculated order and structure."}, "notes": ["The remaining notes are on the crystal's structure and ground state.", "r²SCAN can give a metal moments that are too large, or that the real one lacks, and can choose the wrong order."], "caution": "The crystal's structure or ground state is in some doubt; see the notes after the results.", "structure": {"cell": {"a": 5.803}, "sites": [["Ti", "4a", 0, 0, 0], ["Co", "8c", 0.25, 0.25, 0.25], ["Zn", "4b", 0.5, 0.5, 0.5]], "relaxed_in": "r²SCAN", "starting_structure": "a calculated one from the Open Quantum Materials Database"}, "values": {"is_altermagnet": false, "largest_spin_moment_within_a_sphere_μB": 1.15}, "ground_state": {"method": "r²SCAN", "program": "dft", "energy_above_hull_meV_per_atom": 0, "magnetic_order": "antiferromagnetic"}, "notes_on_the_results": {"notes": ["In the calculated order, spins are opposed in 1/3 of the Co–Co pairs at 2.90 Å and in 2/3 at 4.10 Å. The real crystal's pattern can be another.", "It isn't an altermagnet, since a translation takes one spin's atoms to the other's, which makes the two spins' bands the same at every k-point. None of the orders that were searched is one.", "The remaining notes are on the crystal's structure and ground state.", "In its magnetic order, a distortion strains the crystal by up to 1.9%, which is averaged out in the structure that is given."]}}